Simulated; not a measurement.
{"formula": "Mg2VN3", "space_group": "Cmc2_1", "property": "point defect", "of": {"defect": "V on Mg's site"}, "method": {"name": "r²SCAN supercell at one k-point, searched from several starting structures in PBEsol, relaxed in VASP, given its energies by single points in our DFT code, corrected for its size, and set against HSE06's band edges", "program": "VASP 6.6.1 for the supercells' structures, with our DFT code for their energies, our DFT code for the band edges and the permittivity, and pydefect 0.10.1 for the correction", "known_error": "This sort of defect wasn't checked systematically, but donors' levels deeper than 0.1 eV were 0.4 eV from measured ones on average, and anion vacancies' 0.6 eV; formation energies were 0.5 eV off for Schottky and Frenkel pairs, nearly all in halides, and a like calculation of neutral oxygen vacancies was 0.8 eV off. All those tests but the oxygen vacancies' had VASP's energies for the supercells, and not our DFT code's. The cells weren't relaxed again in our DFT code, which would usually change the energies only slightly. A capture's relaxation and emission peak are more sensitive to that."}, "notes": ["Charges from +3 to −1 were calculated, in a supercell of 72 atoms whose images lie 9.8 Å apart. There, at one mean-value k-point, away from Γ, VASP relaxed 25 defect structures with PBEsol, and then, with r²SCAN, the best at each charge that the defect held. A relaxation stops, often at its first step in the second functional, once it is predicted to gain under 4 meV more in the first or 8 meV in the second, and that gain is counted. One that runs out of steps may have up to 50 meV left. The size correction (after Kumagai and Oba) uses a static permittivity of 10.4 to 14.4 by axis.", "The remaining notes are on the crystal's structure and ground state.", "The gap in r²SCAN is typically 20 to 30% too narrow, by our tests."], "caution": "Some of these results are doubtful; see the notes after them.", "values": {"host_band_gap_eV": 3.06, "stable_charges": [3, 2, 1, 0], "further_charges_may_be_stable": true, "transition_levels": [{"charges": "+3/+2", "above_valence_band_eV": 1.21, "below_conduction_band_eV": 1.84}, {"charges": "+2/+1", "above_valence_band_eV": 1.69, "below_conduction_band_eV": 1.37}, {"charges": "+1/0", "above_valence_band_eV": null, "below_conduction_band_eV": null}], "formation_energy_with_fermi_level_at_valence_band_top_eV": {"+3": -3.89, "+2": -2.68, "+1": -0.99, "0": null}, "formation_energy_with_fermi_level_in_mid_gap_eV": 0.38, "growth_for_these_energies": {"favours_the_defect": "most", "chemical_potentials_from_elements_at_0_K_eV": {"V": -0.94, "Mg": -0.36}, "in_equilibrium_with": ["solid VN from the Materials Project"]}, "opposite_growth": {"chemical_potentials_from_elements_at_0_K_eV": {"V": -2.17, "Mg": -0.85}, "in_equilibrium_with": ["N₂ gas at 1000 K and 1 bar", "solid Mg₃N₂ from the Materials Project"], "adds_to_formation_energy_eV": 0.74}, "unpaired_electrons": {"+3": 0, "+2": 1, "+1": 2, "0": null}, "capture_of_a_carrier": {"charge_before": 1, "captures": "hole", "zero_phonon_line_eV": 1.69, "relaxation_energy_eV": 0.5, "mean_phonon_energy_meV": 84, "huang_rhys_factor": null, "classical_barrier_to_nonradiative_capture_eV": null, "emission_peak_if_radiative_eV": 1.19, "emission_width_at_300_K_eV": 0.5}}, "structure": {"cell": {"a": 9.849, "b": 5.788, "c": 5.05}, "sites": [["Mg", "8b", 0.1648, 0.1661, 0], ["V", "4a", 0, 0.3361, 0.4943], ["N", "4a", 0, 0.3641, 0.1296], ["N", "8b", 0.1484, 0.1839, 0.5824]], "relaxed_in": "r²SCAN", "starting_structure": "a calculated one from the Materials Project"}, "ground_state": {"method": "r²SCAN", "program": "our DFT code", "energy_above_hull_meV_per_atom": 0, "magnetic_order": "none"}, "notes_on_the_results": {"notes": ["Aligned by the mean electrostatic potential, HSE06's valence-band top lies 0.51 eV below r²SCAN's, and its conduction-band bottom 0.38 eV above r²SCAN's, whose gap is 2.17 eV with the supercell's settings. Unless it is said below, a deep level stays put while those edges move, so its depth changes by that edge's shift.", "The formation energies and levels are from single points in our DFT code with r²SCAN, at the same k-point, on the structures that VASP relaxed: the perfect cell's and the defect's at charges of +3, +2, +1, 0 and −1. The elements' energies are our DFT code's too, as the chemical potentials are. The structures, the spins, the orbitals that decide which states count and the relaxation that follows a capture are VASP's. So are r²SCAN's own gap and band edges above.", "It isn't clear whether one of its orbitals shifts with a band edge from r²SCAN to HSE06, which leaves its donor level (between 0.13 and 0.51 eV below the conduction-band bottom) unsettled.", "At a charge of +3, it has 4 N at 1.82 to 1.89 Å, where Mg had 4 N at 2.07 to 2.12 Å. At a charge of +2, with one unpaired electron and 70% of the atoms' spin on one V, it has 4 N at 1.88 to 1.94 Å, where Mg had 4 N at 2.07 to 2.12 Å. At a charge of +1, with two unpaired electrons and 72% of the atoms' spin on one V, it has 4 N at 1.96 to 2.00 Å, where Mg had 4 N at 2.07 to 2.12 Å. At a charge of 0, with three unpaired electrons and 47% of the atoms' spin on one V, it has 4 N at 1.95 to 2.00 Å, where Mg had 4 N at 2.07 to 2.12 Å. At a charge of −1, with four unpaired electrons and 35% of the atoms' spin on one V, it has 4 N at 1.93 to 1.98 Å, where Mg had 4 N at 2.07 to 2.12 Å.", "At a charge of +1 the defect can capture a hole from the valence-band top, which frees 1.69 eV. The atoms then move, by 0.9 amu^½ Å in mass-weighted distance, and give 0.50 eV to phonons, so the emission peaks at 1.19 eV. Of that relaxation, 0.18 eV is the correction for the cell's size, mostly for the ions' polarisation beyond it. The motion and its forces are only those within the cell. By the forces that set off that motion, the phonons' mean energy is 84 meV. That makes the band 0.48 eV wide at half its height in the cold, and 0.50 eV at 300 K. The classical barrier to capture and the Huang–Rhys factor are too sensitive to the small forces that were left on the initial structure to be given. Any error in HSE06's gap passes into these energies. Stiff modes rule the phonons' mean energy, so a Huang–Rhys factor made from it would be a lower bound. This isn't the light of a transition within V's own d or f shells, which wasn't calculated. In our tests in GaN, this method's emission peaks were 0.15 to 0.9 eV too low.", "Where V has a partly filled d or f shell, its levels are less sure, since r²SCAN misplaces such a shell. The spin isn't settled, since with one unpaired electron the charge of 0 lies only about 0.03 eV higher than with three.", "The energy at a charge of −1 turns on whether one of its orbitals shifts with a band edge from r²SCAN to HSE06, so neither that nor its levels are settled. Whether a charge more negative than 0 is stable isn't known, since that turns on an energy that this method can't give.", "These numbers aren't settled, and are only for information. With the Fermi level at the valence-band top, the formation energy came out at 1.55 eV at a charge of 0 and 4.34 eV at −1. Counted from the valence-band top, the runs put the level (+1/0) at 2.54 eV and the level (0/−1) at 2.79 eV.", "N₂ is taken as no richer than at 1000 K and 1 bar, and all else is at 0 K. With the Fermi level less than 1.34 eV above the valence-band top its energy is below zero, so it would form until it had pushed the Fermi level back.", "Only the nearest neighbours are listed, so longer bonds may be left out. HSE06 often makes so wide a gap too narrow, by a few tenths of an eV or, in the widest, by over 2 eV, so levels may lie further from one edge or both than is given, and one just inside the true gap may be missed. The edges' error also passes into the formation energies of charged states, and of those with a shallow or localised carrier."]}, "run_times": {"this_property": ["Our DFT code, r²SCAN single point, 7 runs: from 5 s (12 atoms, 72 k-points) to 59 s (72 atoms, 1 k-point, spin-polarised, charged cell) on 4 vCPUs (Intel Xeon), summing to 4.7 min.", "Our DFT code, HSE06 single point with band energies (12 atoms, 64 k-points, bands at 4 k-points): 47 s on 16 vCPUs (Intel Xeon).", "Our DFT code, r²SCAN single point with band energies (12 atoms, 126 k-points, bands at 4 k-points): 15 s on 4 vCPUs (Intel Xeon).", "Our DFT code, r²SCAN DFPT Γ-point phonons, permittivity and Born charges with their ground state (12 atoms, 96 k-points, further k-points of its own for the field's response): 87 s on 4 vCPUs (Intel Xeon Platinum 8175M).", "pydefect, finite-size charge corrections, 27 runs: 2 to 3 s each on 4 vCPUs (AMD EPYC), summing to 60 s.", "Its runs, timed or not, include those on the perfect crystal, and any on an element, but not those behind its hull of competing phases."]}}